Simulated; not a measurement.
{"formula": "GaP", "space_group": "P6_3mc", "property": "second-order optical susceptibility", "method": {"name": "r²SCAN perturbation theory to third order, for the electrons at low frequency with the ions held", "program": "The DFT code, with our own scripts for the figures over directions", "known_error": "In our tests on 17 crystals with gaps over 1.5 eV in r²SCAN, a main entry was typically 15% from the one measured with infrared light and at worst 3 times it, in NaNO₂, and small entries were far rougher."}, "notes": ["The response has local fields but no excitons, and keeps r²SCAN's own gap, which is about 1.7 eV on its k-mesh, though a mesh can miss the band edges.", "d is half of χ⁽²⁾, in Voigt's notation with x along a and z along c. Symmetry, and Kleinman's at low frequency, gives the entries that aren't listed, and all change sign in the inverted crystal.", "A powder's d is Kurtz and Perry's root mean square over orientations, which ignores phase matching. The largest d is a size, without its sign.", "The remaining notes are on the crystal's structure and ground state.", "The gap in r²SCAN is typically 20 to 30% too narrow, by our tests."], "structure": {"cell": {"a": 3.843, "c": 6.334}, "sites": [["Ga", "2b", "1/3", "2/3", 0], ["P", "2b", "1/3", "2/3", 0.3739]], "relaxed_in": "r²SCAN", "starting_structure": "a calculated one from the Open Quantum Materials Database"}, "values": {"powder_d_pm_per_V": 23.9, "largest_d_with_pump_and_harmonic_polarised_alike_pm_per_V": 56.1, "light_polarised_for_that_d": "along c", "d_pm_per_V": {"d33": 56.1, "d31": -14.7}, "refractive_indices_for_light_polarised": {"across c": 3.011, "along c": 3.074}, "miller_ratio_pm_per_V": 0.044}, "measured": ["Measured on GaP (F-43m): refractive index 3.31 (visible).", "Measured on GaP (F-43m): refractive index 3.32.", "Measured on GaP (F-43m): refractive index 3.31 (typical value).", "Measured on GaP (F-43m): refractive index 3.2 (298 K)."], "ground_state": {"method": "r²SCAN", "program": "dft", "energy_above_hull_meV_per_atom": 10, "magnetic_order": "none"}, "notes_on_the_results": {"notes": ["Miller's ratio is the powder's d over the cube of the mean linear susceptibility. The run bounds its own numerical error at 2.42 pm/V in an entry of d.", "The remaining notes are on the crystal's structure and ground state.", "The crystal lies 10 meV per atom above another structure of this formula, a measured one (COD 9008846) in space group F-43m."]}, "run_times": {"this_property": ["r²SCAN DFPT Raman tensors and χ⁽²⁾ with their ground state, 2 runs (4 atoms): 3.4 min (144 k-points, 600-point k-mesh for the field's response in a reduced basis) and 3.6 min (320 k-points, 1,568-point k-mesh for the field's response in a reduced basis) on 16 vCPUs."]}}